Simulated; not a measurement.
{"formula": "Sr4ZnSi3", "space_group": "Pmm2", "property": "Bader charges", "method": {"name": "r²SCAN, with Bader's analysis of the density", "program": "our DFT code", "known_error": "In our tests on over 100 crystals, our DFT code's and VASP's mean charges of an element differed by 0.01 e in the median, and by about 0.3 e at most, in perchlorates, where our DFT code's match a calculation with all the electrons."}, "notes": ["Sites are numbered by element in the order of the structure's list, and are given only where an element's atoms differ by 0.05 e or more.", "A Bader charge is not an oxidation state: in a salt it's usually smaller, and in an alloy it also counts how the atoms share the space.", "Our own script averages the atoms' charges, and gives any maximum of the density on a bond between two like atoms of a non-metal or metalloid to those atoms.", "Electrons between the atoms, as in an electride, count as an atom's unless the density has a maximum there."], "structure": {"cell": {"a": 4.201, "b": 4.71, "c": 11.644}, "sites": [["Sr", "1a", 0, 0, 0], ["Sr", "1b", 0, 0.5, 0.4901], ["Sr", "1c", 0.5, 0, 0.2736], ["Sr", "1d", 0.5, 0.5, 0.7738], ["Zn", "1a", 0, 0, 0.6842], ["Si", "1b", 0, 0.5, 0.1962], ["Si", "1c", 0.5, 0, 0.5662], ["Si", "1d", 0.5, 0.5, 0.075]], "relaxed_in": "r²SCAN", "starting_structure": "a calculated one from the Alexandria database"}, "values": {"mean_charges_e": {"Sr": 1.3, "Zn": -0.99, "Si": -1.4}, "charges_of_unlike_sites_e": {"Sr1": 1.29, "Sr2": 1.32, "Sr3": 1.31, "Sr4": 1.26, "Si1": -1.29, "Si2": -1.63, "Si3": -1.27}, "mean_basin_volumes_Å3": {"Sr": 22.3, "Zn": 33.6, "Si": 35.9}}, "ground_state": {"method": "r²SCAN", "program": "our DFT code", "energy_above_hull_meV_per_atom": 51, "magnetic_order": "none"}, "run_times": {"this_property": ["Our DFT code, r²SCAN single point with Bader charges (8 atoms, 378 k-points): 30 s on 4 vCPUs (AMD EPYC)."]}}